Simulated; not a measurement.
{"formula": "Si", "space_group": "P6_3/mmc", "property": "phonon spectrum", "method": {"name": "harmonic phonons by finite displacements in r²SCAN", "program": "The DFT code for the forces and phonopy 4.13 for the interpolation, with our own scripts for the force constants and sums", "known_error": "In our tests of r²SCAN on insulators without moments, the highest optical frequency at Γ, without any longitudinal shift, was typically 1.3% from the measured one (91 crystals) and the entropy at 298 K 1.2% (62), with nine in ten within about 6 and 4%, but one soft polar mode was 30% too low."}, "notes": ["The force constants are from frozen waves at 12 distinct wavevectors, on a superlattice that is at least 15 Å across.", "The sums over the modes are given whether or not the crystal survives to each temperature, and leave out anharmonicity and thermal expansion.", "An element's Born charges are left out, though with three or more atoms in the cell they can raise longitudinal modes near Γ.", "An instability between the calculated wavevectors could be missed, as could a weak one to a uniform strain.", "The Debye temperature is that of a Debye spectrum with the same mean frequency, and can lie far from the usual one, which rests on the sound waves.", "The dispersion's lines are in the reciprocal axes of the conventional cell, and run from Γ up to the wave that doubles the primitive cell. A point with * is interpolated, which is least sure for the lowest branches, and can make a real mode imaginary."], "caution": "The crystal's structure or ground state is in some doubt; see the notes after the results.", "structure": {"cell": {"a": 3.833, "c": 6.341}, "sites": [["Si", "4f", "1/3", "2/3", 0.0631]], "relaxed_in": "r²SCAN", "starting_structure": "a calculated one from the Materials Project"}, "values": {"has_imaginary_modes": false, "highest_frequency_cm-1": 513, "optical_frequencies_at_gamma_cm-1": [110, 110, 385, 416, 494, 494, 513, 513, 513], "frequencies_at_zone_boundary_cm-1": {"A": [95, 95, 95, 95, 240, 240, 485, 485, 500, 500, 500, 500], "M": [114, 146, 179, 216, 313, 351, 410, 427, 462, 466, 488, 495], "L": [141, 141, 154, 154, 377, 377, 421, 421, 470, 470, 475, 475]}, "dispersion_cm-1": {"(ζ, 0, 0)": {"ζ = 0": [0, 0, 0, 110, 110, 385, 416, 494, 494, 513, 513, 513], "ζ = 1/8*": [57, 58, 111, 122, 153, 367, 409, 486, 492, 506, 506, 507], "ζ = 1/4": [100, 113, 143, 209, 215, 341, 392, 471, 481, 487, 493, 500], "ζ = 3/8*": [114, 149, 158, 224, 281, 369, 369, 459, 463, 469, 488, 497], "ζ = 1/2": [114, 146, 179, 216, 313, 351, 410, 427, 462, 466, 488, 495]}, "(ζ, ζ, 0)": {"ζ = 0": [0, 0, 0, 110, 110, 385, 416, 494, 494, 513, 513, 513], "ζ = 1/6*": [127, 140, 174, 214, 216, 338, 385, 467, 474, 483, 491, 493], "ζ = 1/4": [174, 185, 211, 218, 269, 350, 354, 428, 465, 470, 477, 493], "ζ = 1/3*": [202, 206, 206, 229, 306, 306, 380, 380, 467, 468, 468, 496], "ζ = 1/2": [114, 146, 179, 216, 313, 351, 410, 427, 462, 466, 488, 495]}, "(0, 0, ζ)": {"ζ = 0": [0, 0, 0, 110, 110, 385, 416, 494, 494, 513, 513, 513], "ζ = 1/8*": [31, 31, 65, 109, 109, 365, 431, 494, 494, 511, 511, 512], "ζ = 1/4": [58, 58, 108, 108, 127, 331, 451, 495, 495, 506, 508, 508], "ζ = 3/8*": [80, 80, 104, 104, 186, 289, 470, 497, 497, 498, 504, 504], "ζ = 1/2": [95, 95, 95, 95, 240, 240, 485, 485, 500, 500, 500, 500]}}, "density_of_states": {"bin_width_cm-1": 40, "percent_of_modes": [0, 1, 3, 14, 11, 6, 2, 4, 7, 5, 7, 22, 17]}, "mean_frequency_cm-1": 335, "debye_temperature_of_the_mean_frequency_K": 643, "widest_gap_cm-1": 0, "zero_point_energy_meV_per_atom": 62.4, "vibrational_free_energy_meV_per_atom": {"50 K": 62, "100 K": 61, "200 K": 53, "298 K": 38, "600 K": -47, "1000 K": -216}, "vibrational_entropy_J_per_K_mol_atoms": {"50 K": 0.7, "100 K": 3.8, "200 K": 11.7, "298 K": 18.8, "600 K": 34.1, "1000 K": 46.3}, "isochoric_heat_capacity_J_per_K_mol_atoms": {"50 K": 2.2, "100 K": 7.3, "200 K": 15.6, "298 K": 19.7, "600 K": 23.4, "1000 K": 24.4}, "isochoric_specific_heat_at_298_K_J_per_g_K": 0.703, "mean_on_site_force_constant_N_per_m": {"Si": 219}, "rms_displacement_along_one_axis_at_298_K_Å": {"Si": 0.077}, "rms_displacement_along_one_axis_at_0_K_Å": {"Si": 0.048}, "rms_displacement_by_axis_at_298_K_Å": {"Si": {"c": 0.075, "perpendicular to c": 0.078}}}, "measured": ["Measured on Si (diamond, Fd-3m): Debye temperature 640 K (300 K).", "Measured on Si (diamond, Fd-3m): Debye temperature 658 K.", "Measured on Si (3-layer polytype, Fd-3m): Debye temperature 625 K (calorimetric, fitted where Cm = half of 3R).", "Measured on Si (Fd-3m): heat capacity 20 J/(mol K) (at STP).", "Measured on Si (Fd-3m): heat capacity 20 J/(mol K) (300 K).", "Measured: highest zone-centre phonon 516 cm⁻¹ (4-layer polytype, powder, Raman at room temperature).", "Measured on Si (cubic, Fd-3m): standard entropy 4.5 cal/(mol K), or 18.8 J/(K·mol of atoms).", "Measured on Si (Fd-3m): standard entropy 18.83 J/(mol K) (298.15 K).", "Measured on Si (Fd-3m): standard entropy 18.8 J/(mol K) (298.15 K, evaluated compilation)."], "ground_state": {"method": "r²SCAN", "program": "dft", "energy_above_hull_meV_per_atom": 13, "magnetic_order": "none"}, "notes_on_the_results": {"notes": ["The zone's boundary is listed only where a wave doubles the cell. The softest mode there moves the atoms mostly perpendicular to c.", "The spectrum has no gap wider than 6 cm⁻¹.", "The remaining notes are on the crystal's structure and ground state.", "Another structure of this formula, a measured one (COD 4104917) in space group Fd-3m, lies 13 meV per atom below the crystal.", "At its size, the gap in r²SCAN is typically 20 to 40% too narrow, by our tests, and can be under half the real one."]}, "run_times": {"this_property": ["r²SCAN single point (4 atoms, 1,152 k-points): 8 s on 4 vCPUs (AMD EPYC).", "r²SCAN single point, 25 runs: from 8 s (4 atoms, 1,152 k-points) to 24 s (16 atoms, 288 k-points) on 16 vCPUs (AMD EPYC), summing to 6.6 min.", "phonopy, phonon spectrum and thermal properties from given force constants (4 atoms): 2 s on 4 vCPUs (AMD EPYC).", "phonopy, phonon density of states from given force constants (4 atoms): 2 s on 4 vCPUs (AMD EPYC).", "phonopy, phonon dispersion from given force constants (4 atoms): 1 s on 4 vCPUs (AMD EPYC).", "Together these used 1.8 vCPU-hours."]}}